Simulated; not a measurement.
{"formula": "Ti6Nb2Al", "space_group": "C2/m", "property": "optical response and colour of a metal", "method": {"name": "r²SCAN", "program": "dft", "known_error": "In our tests on 21 metals, its reflectance near 633 nm missed the measured one by 4 percentage points in the median, but by 19 to 28 in copper, TiN and AuAl₂, and in an earlier test by 38 in VN."}, "notes": ["The spectrum is that of independent particles, without local fields or spin–orbit coupling. The free electrons' damping isn't calculated, but taken as 0.1 eV. The transitions between bands are smeared by 0.1 eV, and their lifetimes, which would smooth peaks and dips, are left out.", "A reflectance is a flat surface's at normal incidence, and the colour is that of its mirror reflection in daylight. They and ε are means over polarisations. The film is free-standing and has that mean ε, and the sunlight is AM1.5G. The sphere is far smaller than the wavelength, and a value for a range is a mean over photon energy. The dip is the lowest clear local minimum from 390 to 750 nm, and its place is only rough.", "The lowest plasmon is taken as the first energy at which ε₁ rises through zero with an ε₂ under 2, or under 5 if that zero is sharp. The strongest peak of energy loss can lie far higher. Over 8 eV ε₁ often grazes zero, so the plasmon can be many eV wide, and another zero could have counted. Its energy hasn't been tested against measurement."], "values": {"unscreened_plasma_energy_of_free_electrons_eV": 2.58, "least_unscreened_plasma_energy_over_polarisations_eV": 2.32, "polarisation_of_plasmon_and_onset": "in the direction in which the crystal conducts best", "lowest_plasmon_eV": 17.81, "interband_onset_eV": null, "reflectance_percent": {"450 nm": 54, "550 nm": 55, "633 nm": 60, "650 nm": 61}, "permittivity_at_633_nm": {"ε1": -4.5, "ε2": 23}, "dip_in_reflectance": {"wavelength_nm": 400, "reflectance_percent": 53}, "interband_ε2": {"0.5 eV": 122, "0.75 eV": 66, "1 eV": 49, "1.25 eV": 40, "1.5 eV": 30, "2 eV": 22, "3 eV": 17, "5 eV": 7.0}, "plasmonic_quality_−ε1/ε2_at_633_nm": 0.2, "colour_CIELAB": {"L*": 79, "a*": 3, "b*": 2, "C*": 3}, "sunlight_absorbed_by_an_opaque_piece_percent": 37, "daylight_through_a_10_nm_film_percent": 22, "width_of_hyperbolic_range_eV": 0.0, "absorption_of_a_small_sphere_in_water_um2_per_um3": {"400 to 700 nm": 13, "700 to 1350 nm": 4.1}, "mean_interband_ε2_from_800_to_2500_nm": 55}, "structure": {"cell": {"a": 12.451, "b": 3.855, "c": 6.814, "beta": 108.96}, "sites": [["Ti", "4i", 0.1071, 0, 0.6707], ["Ti", "4i", 0.2233, 0, 0.3248], ["Ti", "4i", 0.3352, 0, 0.0007], ["Nb", "4i", 0.4414, 0, 0.672], ["Al", "2a", 0, 0, 0]], "relaxed_in": "r²SCAN", "starting_structure": "a calculated one from the Alexandria database"}, "ground_state": {"method": "r²SCAN", "program": "dft", "energy_above_hull_meV_per_atom": 75, "magnetic_order": "none"}, "notes_on_the_results": {"notes": ["The free electrons' plasma energy is 2.58 eV (2.9 along a, 2.5 along b and 2.3 perpendicular to the ab plane). The plasmon is given for light polarised in the direction in which the crystal conducts best. That polarisation's ε₁ first rises through zero at 0.19 eV, but with an ε₂ of 374 that is too damped to count as a plasmon. The lowest zero that is sharp, or has little loss, is the plasmon at 17.81 eV.", "Up to 8 eV, the mean ε₂ of the transitions between bands has a local peak of 4.6 at 7.4 eV. For light polarised in the direction in which the crystal conducts best, the ε₂ of the transitions between bands is already over 1 at 0.3 eV, the lowest energy that is looked at, so no onset is given. A clear window, in which it stays under 1 just above the plasmon, is looked for only where the plasmon lies under 5 eV.", "At 633 nm, by axis, ε is −8.5 + 24i at 30° from a, −5.4 + 20i at 11° from c and 0.33 + 24i along b. Depending on the polarisation, the reflectance runs from 57 to 64%, a contrast of 7 points.", "The absorption of a small sphere of it in water has no strong, clear peak between 0.5 and 5 eV, but rises to 65 μm² per μm³ by 5 eV. The sphere's plasmon needs ε₁ near −3.5 and a small ε₂.", "From 1.50 eV to 2.52 eV, ε₁ is negative for one polarisation and positive for another, and that is the widest of several such stretches. But to count as hyperbolic it has to be larger in size than ε₂ in both, and no such range is 0.05 eV wide. Within that stretch it comes nearest at 2.28 eV, where ε is −3.6 + 18i nearly perpendicular to the bc plane and 3.2 + 23i along b."]}, "run_times": {"this_property": ["r²SCAN single point with independent-particle optics (9 atoms, 432 k-points, 139 bands, k·p interpolation between the k-points): 2.5 min on 4 vCPUs (AMD EPYC)."]}}